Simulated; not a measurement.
{"formula": "K4Fe3F12", "space_group": "C2/m", "property": "effective masses", "method": {"name": "r²SCAN+U without spin–orbit coupling or phonons, as the bare bands' conductivity masses, averaged over each edge's carriers at 300 K", "program": "The DFT code and BoltzTraP2 26.3.1"}, "notes": ["A carrier's mass is the harmonic mean over directions.", "The distance to the next band is the least at one k-point, among the states within 0.1 eV of the edge.", "A density-of-states mass is that of one band with both spins which would hold as many carriers.", "The moments are held in their order, which a real crystal may have lost at 300 K. Another order, even of nearly the same energy, can halve or double a heavy mass.", "Values are capped at 50 mₑ. A heavier mass is only rough, and the interpolation's noise can make it far too light.", "These masses can depend strongly on the U, and with the same U two codes differed by a quarter in one of our tests. Real carriers in such a crystal may hop as small polarons, which are left out.", "Coordinates of k are in the reciprocal axes of the conventional cell.", "The remaining notes are on the crystal's structure and ground state.", "In our tests on five chlorides and bromides, the gap in r²SCAN with a U was up to 1.5 eV too narrow. We have tested no fluoride, whose gap may be several eV too narrow.", "r²SCAN+U can choose the wrong magnetic order, or give one to a crystal that really has none.", "With a U, an order of the d orbitals can distort a crystal far more than it really does."], "caution": "Some of these results are doubtful; see the notes after them.", "values": {"electron_mass_mₑ": "over 50", "electron_masses_by_direction_mₑ": {"along b": "over 50", "along a": "over 50", "normal to the ab plane": "over 50"}, "electron_density_of_states_mass_mₑ": 21, "effective_density_of_conduction_states_at_300_K_per_cm3": 2.4e+21, "conduction_bottom_at": "zone-boundary point k = (0, 0, 0.5)", "distance_to_the_next_conduction_band_of_its_spin_eV": 0.0, "distance_to_the_conduction_bottom_of_the_other_spin_eV": 1.97, "hole_mass_mₑ": "over 50", "hole_masses_by_direction_mₑ": {"along a": "over 50", "along b": "over 50", "normal to the ab plane": "over 50"}, "hole_density_of_states_mass_mₑ": 18, "effective_density_of_valence_states_at_300_K_per_cm3": 1.9e+21, "valence_top_at": "zone-boundary point k = (1, 0, −0.5)", "distance_to_the_next_valence_band_of_its_spin_eV": 2.47, "distance_to_the_valence_top_of_the_other_spin_eV": 2.07}, "structure": {"cell": {"a": 9.963, "b": 5.758, "c": 9.838, "beta": 109.31}, "sites": [["K", "4i", 0.1392, 0, 0.4152], ["K", "4i", 0.2854, 0, 0.8628], ["Fe", "2a", 0, 0, 0], ["Fe", "4i", 0.42, 0, 0.2568], ["F", "4i", 0.2177, 0, 0.1217], ["F", "4i", 0.3838, 0, 0.6419], ["F", "8j", 0.0438, 0.2611, 0.8792], ["F", "8j", 0.1274, 0.2553, 0.6415]], "relaxed_in": "r²SCAN+U (U = 2.5 eV on Fe)", "starting_structure": "a measured one from the Crystallography Open Database"}, "ground_state": {"method": "r²SCAN+U", "program": "dft", "energy_above_hull_meV_per_atom": 0, "magnetic_order": "ferrimagnetic", "kind_of_order_is_decided_in_this_method": false}, "notes_on_the_results": {"notes": ["Electrons, whose edge lies at the zone-boundary point k = (0, 0, 0.5): 59 mₑ along b, 86 along a and 630 normal to the ab plane, with a harmonic mean of 100. Their density-of-states mass, that of one band with both spins which would hold as many carriers as all their valleys do, is 21.1 mₑ. At the edge's own wavevector, the next band of its spin lies 0.04 eV higher. Among the states within 0.1 eV of the edge, that vertical distance falls to zero. The other spin's edge lies about 1.97 eV higher.", "Holes, whose edge lies at the zone-boundary point k = (1, 0, −0.5): 51 mₑ along a, 130 along b and 80000 normal to the ab plane, with a harmonic mean of 110. Their density-of-states mass, that of one band with both spins which would hold as many carriers as all their valleys do, is 17.7 mₑ. At the edge's own wavevector, the next band of its spin lies 2.59 eV lower. Among the states within 0.1 eV of the edge, that vertical distance falls to about 2.47 eV. The other spin's edge lies about 2.07 eV lower.", "The remaining notes are on the crystal's structure and ground state.", "The crystal's structure is within 0.1 Å of space group R-3m.", "The crystal's relaxation began in space group R-3m with 19 atoms in the primitive cell, and didn't keep that symmetry.", "The magnetic order is undecided, since the lowest states are too close to rank with confidence."], "on_the_method": {"known_error": "We have no test on magnets or on bands as narrow as its electrons' and holes', whose masses depend strongly on the functional and the U, and whose real carriers often hop as small polarons."}}, "run_times": {"this_property": ["r²SCAN+U single point with band energies, 4 runs (19 atoms, 196 k-points, spin-polarised): from 26 s (bands at 40 k-points) to 57 s (bands at 320 k-points) on 16 vCPUs (AMD EPYC), summing to 2.8 min.", "BoltzTraP2, band interpolation and Boltzmann transport (19 atoms, 7 bands, 60 irreducible k-points): 5 s on 4 vCPUs (Intel Xeon).", "Together these used 45 vCPU-minutes."]}}